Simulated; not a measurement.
{"property": "capture of carriers at a defect's level", "host": "wurtzite GaN", "formula": "GaN", "space_group": "P6_3mc", "defect": "Fe on a site of Ga next to Zn on a site of Ga", "symbol": "Fe_Ga–Zn_Ga", "level": "(0/-1)", "series": ["Capture at the levels of Fe_Ga–Zn_Ga in wurtzite GaN", "Capture at the (0/-1) level of Fe_Ga in wurtzite GaN, alone and with a neighbouring defect", "Capture at the (0/-1) level of Zn_Ga in wurtzite GaN, alone and with a neighbouring defect"], "method": "Every value is calculated by DFT, and not measured, in our plane-wave PAW DFT code. Each is under its method's name: the screened hybrid HSE06; DD-r²SCAN, which is r²SCAN with a share of 1/ε∞ = 0.184 of unscreened exact exchange; the middle-range hybrid HISS; or plain r²SCAN, whose gap is too narrow. The cell has 156 sites, on r²SCAN's lattice, with one mean-value k-point and smooth cutoffs centred on 480 eV (HSE06 and HISS) and 510 eV (DD-r²SCAN and r²SCAN). Each charge's start came from a search of many sites, shapes and spins in r²SCAN and HSE06, on an earlier build. HSE06 relaxed those starts. To find two states that a downhill path joins, one charge's structure is then given the other charge and relaxed. Each method relaxed both states at those spins, and followed each along the line through the minima, with closed shells kept unpolarised. Lower electronic states were searched for at both minima's structures, and not at the other points. The points take a looser SCF tolerance than the default, which moved a test's energy by under 0.2 meV. Where the carrier leaves its orbital on the defect, the difference of the two curves is extended as a straight line. Levels have Kumagai and Oba's correction (Phys. Rev. B 89, 195205), and count from that method's own band edges. The ions beyond the cell are added, as a second vibration that a point charge displaces, to the relaxation energies, Huang–Rhys factors, light, barriers and cross-sections. Cross-sections follow Alkauskas, Yan and Van de Walle (Phys. Rev. B 90, 075202), on each method's anharmonic curves. All take HSE06's electron–phonon coupling with the bands within 26 meV of the edge, uncorrected for the cell's charge, and a point charge's Sommerfeld factor at HSE06's harmonic mean mass. That analysis is by our own code. There is no spin–orbit coupling, dispersion term, vibrational entropy or narrowing of the gap by vibrations.", "lab_check": {"result": "This kind missed most of the marks that were set before it was compared with measurements. Only its levels passed. The figures are HSE06's, mostly for Si, Ge and GaN, and no gate oxide or silicon nitride was checked.", "levels": "Passed in HSE06 and DD-r²SCAN, and missed in the other two. 55 of 57 were found, and missed by 0.13 eV on average (10% of the gap), and by up to 0.67. DD-r²SCAN's missed by 0.13, HISS's by 0.18 and r²SCAN's by 0.28. Differences within a host missed by 0.14 eV, which is 90% of their mean size, though those over 0.2 eV had the right sign in 93% of pairs. The only three in oxides (Ga₂O₃ and ZnO) were all about 0.4 eV too shallow (34 to 71% of their depth). HSE06's gaps of GaN and AlN are 8% too narrow, and the other hybrids' 5 to 16% too wide. Oxides' gaps may be further off.", "relaxation_energies": "Missed. 20 were too large by 0.17 eV on average (53% of the measured mean), as an offset and not a factor, and the other hybrids' were larger still. In GaN about 0.07 eV of that comes from how the measured ones are defined. Changes within a host were good to 28%, and those over 0.1 eV had the right sign in 96% of pairs. Ten phonon energies were 37% too low, largely as they leave out the ions beyond the cell.", "light": "Missed. All 16 energies were too low, by 0.45 eV on average (17%; DD-r²SCAN's missed by 12% and HISS's by 11%) and by up to 1.3 in ZnO, though changes over 0.2 eV within a host all had the right sign. Ten widths in GaN were within 11% on average, but their order was unreliable.", "cross_sections": "Missed badly. 30 of 44 got a value. The 16 that release under three times their relaxation energy were off by a median factor of 10, and by up to 10⁵. The other 14 were off by a median factor of about 6,000, and by up to 10¹⁰ or more, nearly all too low, as were all 7 at attractive centres.", "barriers": "Missed. The cross-sections' own had a value for only 11, which missed by 0.02 eV on average, or as much as their size. Of the 16 classical barriers on the curves, 8 were under 0.1 eV, and the rest were 0.12 to 2.3 eV. So a high barrier or a small cross-section here doesn't show that the real capture is slow."}, "known_error": "A random sample, of 69 levels of 25 defects, was repeated in HSE06 in a cell about twice as large, at one k-point. In gaps over 2 eV the levels moved by 0.3% of the gap on average, the relaxation energies by 1.5% of their mean and the barriers by 5% of theirs. In narrower gaps those were 1.3%, 7% and 27%, the last mostly in a few cases. Cross-sections typically moved under twofold, but at worst by over 10⁵ (in Ge). By the later, fuller set of those repeats, about one in nine distances between the minima, and one in seven Huang–Rhys factors, moved by 10% or more. Searching 26 crossings in all coordinates changed their barriers by about 20% of their mean, and lowered 5 by over 0.1 eV. In a small cell, VASP's HSE06 repeated 172 sums of the two relaxation energies to 0.3% of their mean in the wider gaps, and to 0.5% in the narrower. In one more it ended in another electronic state, and was 55% higher. A barrier that rests on an extended curve is rough. Searching 61 defects again, with three times the random moves, found a lower state at 7 of their 183 stable charges (4%).", "definitions": "Q is the mass-weighted distance along the straight line from the higher charge's minimum (x = 0) to the lower's (x = 1). A charge's relaxation energy is its energy at the other's structure above its own minimum. Its phonon energy is from the cell's curvature along Q about that minimum, and its Huang–Rhys factor counts the phonons in its relaxation. A barrier on the curves is the least classical energy at which the two states meet, with the carrier at its band's edge. Tunnelling or a crossing off the line can make a real activation energy far lower, and a repulsive centre's field adds to it. Marcus's is (released − λ)²/4λ, for the mean relaxation energy λ, where the two are within twofold. A capture is inverted if it releases more than the final charge's relaxation energy. Light's energies are vertical ones, between the level and that band's edge. They're given where they lie in the gap and both charges keep the carrier on the defect, and don't show that it glows. A width is at half height, for a Gaussian. It takes one vibration along the line for all those in the cell, and so is narrower than they would give wherever soft and stiff ones both take part. A cross-section is for direct capture by many phonons alone, into one final structure, and is the coefficient over √(3kT/m), with the density-of-states mass. It leaves out capture through excited or hydrogen-like states, other vibrations, Auger capture and light, so a real one can be far larger. The carrier is taken to be in its band, though many oxides trap holes by themselves. A host's atom between the sites, with an empty site beside it, has sometimes just swung aside by about 1 Å, with its bonds whole. A small v is a vacancy.", "notes_with_values_in_HSE06_unless_they_name_another_method": ["Some of these results are doubtful; see the notes after them."], "band_gap_eV": {"HSE06": 3.21, "DD-r²SCAN": 3.69, "HISS": 4.06, "r²SCAN": 2.36}, "level_above_valence_band_eV": {"HSE06": 0.64, "DD-r²SCAN": 0.82, "HISS": 0.79, "r²SCAN": 0.59}, "distance_between_the_minima_u½Å": {"HSE06": 1.13, "DD-r²SCAN": 1.19, "HISS": 2.02, "r²SCAN": 1.02}, "longest_move_of_an_atom_Å": {"HSE06": 0.08, "DD-r²SCAN": 0.08, "HISS": 0.2, "r²SCAN": 0.08}, "part_of_each_relaxation_energy_from_ions_beyond_the_cell_eV": 0.14, "states": [{"charge": 0, "net_spin_μB": 4, "structure_in_HSE06": "One Zn lies on a 4-fold site of Ga, with 4 N at 1.99 to 2.16 Å. One Fe lies on a 4-fold site of Ga, with 4 N at 1.86 to 1.94 Å. Those two atoms are 3.19 Å apart.", "relaxation_energy_eV": {"HSE06": 0.35, "DD-r²SCAN": 0.35, "HISS": 0.49, "r²SCAN": 0.32}, "phonon_energy_meV": {"HSE06": 39, "DD-r²SCAN": 36, "HISS": 27, "r²SCAN": 40}, "Huang_Rhys_factor": {"HSE06": 7.0, "DD-r²SCAN": 7.2, "HISS": 14.0, "r²SCAN": 6.1}}, {"charge": -1, "net_spin_μB": 5, "structure_in_HSE06": "One Zn lies on a 4-fold site of Ga, with 4 N at 2.02 to 2.03 Å. One Fe lies on a 4-fold site of Ga, with 4 N at 1.92 to 1.98 Å. Those two atoms are 3.17 Å apart.", "relaxation_energy_eV": {"HSE06": 0.46, "DD-r²SCAN": 0.45, "HISS": 0.7, "r²SCAN": 0.43}, "phonon_energy_meV": {"HSE06": 46, "DD-r²SCAN": 43, "HISS": 38, "r²SCAN": 48}, "Huang_Rhys_factor": {"HSE06": 8.4, "DD-r²SCAN": 8.6, "HISS": 16.0, "r²SCAN": 7.5}}], "electron_capture": {"reaction": "Fe_Ga–Zn_Ga(0) + e⁻ → Fe_Ga–Zn_Ga(-1)", "centre": "neutral", "energy_released_eV": {"HSE06": 2.58, "DD-r²SCAN": 2.87, "HISS": 3.27, "r²SCAN": 1.77}, "Marcus's_barrier_eV": {"HSE06": "over 2.5", "DD-r²SCAN": "over 2.5", "HISS": "over 2.5", "r²SCAN": 1.3}, "emitted_light_eV": {"HSE06": 2.12, "DD-r²SCAN": 2.42, "HISS": 2.57, "r²SCAN": 1.35}, "its_width_at_0_K_eV": {"HSE06": 0.4, "DD-r²SCAN": 0.39, "HISS": 0.43, "r²SCAN": 0.4}, "absorbed_light_that_frees_the_carrier_eV": {"HSE06": 2.93, "DD-r²SCAN": 3.22, "HISS": 3.76, "r²SCAN": 2.09}, "doubts_on_the_cross_section": "In HSE06 the capture releases over three times its relaxation energy, where one vibration gives far too little, and other routes usually take over.", "direct_multiphonon_cross_section_at_300_K_cm²": {"HSE06": "under 1e-24", "DD-r²SCAN": "under 1e-24", "HISS": "under 1e-24", "r²SCAN": 2e-22}, "in_HSE06": {"coupling_eV_per_u½Å": 0.0094, "coupling_taken_at": "Fe_Ga–Zn_Ga(-1)", "Sommerfeld_factor_at_300_K": 1.0}}, "hole_capture": {"reaction": "Fe_Ga–Zn_Ga(-1) + h⁺ → Fe_Ga–Zn_Ga(0)", "centre": "attractive", "energy_released_eV": {"HSE06": 0.64, "DD-r²SCAN": 0.82, "HISS": 0.79, "r²SCAN": 0.59}, "barrier_rests_on_an_extended_curve_in": "HSE06, DD-r²SCAN, HISS and r²SCAN", "barrier_on_the_curves_eV": {"HSE06": 0.08, "HISS": 0.07, "r²SCAN": 0.07}, "Marcus's_barrier_eV": {"HSE06": 0.03, "DD-r²SCAN": 0.11, "HISS": 0.02, "r²SCAN": 0.03}, "emitted_light_eV": {"HSE06": 0.28, "DD-r²SCAN": 0.47, "HISS": 0.3, "r²SCAN": 0.27}, "its_width_at_0_K_eV": {"DD-r²SCAN": 0.32}, "absorbed_light_that_frees_the_carrier_eV": {"HSE06": 1.09, "DD-r²SCAN": 1.27, "HISS": 1.49, "r²SCAN": 1.02}, "doubts_on_the_cross_section": "A value over 3.2e-14 cm² passes what s-wave scattering allows at 300 K, so it only shows that the capture is very fast.", "direct_multiphonon_cross_section_at_300_K_cm²": {"HSE06": 4.1e-14, "DD-r²SCAN": 5.5e-15, "HISS": 1e-13, "r²SCAN": 3.8e-14}, "its_range_among_the_hybrids_in_decades": 1.3, "in_HSE06": {"coupling_eV_per_u½Å": 0.048, "coupling_taken_at": "Fe_Ga–Zn_Ga(0)", "Sommerfeld_factor_at_300_K": 12.0, "coefficient_at_300_K_cm³_per_s": 4.1e-07, "cross_section_cm²": {"150 K": 6.9e-14, "450 K": 3.3e-14}, "its_activation_energy_near_300_K_eV": -0.02}}, "agreement_between_methods": {"the_level_lies": {"in the gap's lower half": "HSE06, DD-r²SCAN, HISS and r²SCAN"}, "the_lower_barrier_on_the_curves_is": {"the hole's": "HSE06, DD-r²SCAN, HISS and r²SCAN"}, "the_electron's_capture_is": {"inverted": "HSE06, DD-r²SCAN, HISS and r²SCAN"}, "the_hole's_capture_is": {"inverted": "HSE06, DD-r²SCAN, HISS and r²SCAN"}, "range_of_λ_among_the_hybrids_as_percent_of_its_mean": 42}, "atoms_in_HSE06": {"orbital_that_takes_the_carrier": "By Löwdin's projections at x = 0.5 and one k-point, which can make like atoms differ, it has 36% on N1 (mostly p), 11% on Fe1 (mostly d), 9% on N3 (mostly p), 7% on N4 (mostly p) and 6% on N7 (mostly p), and 4% on the half of the atoms that is furthest from the defect.", "bonds_and_near_distances_that_change_most_Å_from_0_to_-1": ["N1–Zn1 2.158 → 2.034", "N1–Fe1 1.864 → 1.920", "N1–Ga2 1.960 → 1.910", "N1–Ga3 1.959 → 1.909", "N2–Fe1 1.931 → 1.978", "Ga1–N3 1.988 → 1.944"], "columns": "atom | place at x = 0, in Å from the defect's middle | move to x = 1, in Å | moments at x = 0 and 1, in μB | Bader charges likewise", "nearest_atoms": ["Zn1 | 0.81 -0.47 1.29 | -0.06 0.03 0.00 | -0.02 0.02 | 1.12 1.12", "Fe1 | -0.81 0.47 -1.29 | -0.02 0.01 0.00 | 3.71 4.04 | 1.60 1.60", "N1 | -0.95 0.55 0.57 | 0.04 -0.02 0.06 | -0.15 0.19 | -1.41 -1.64", "N2 | 0.76 -0.43 -1.96 | 0.03 -0.01 0.01 | 0.14 0.14 | -1.64 -1.68", "N3 | -2.41 -0.44 -1.91 | -0.04 -0.01 -0.04 | 0.09 0.15 | -1.61 -1.68", "N4 | -0.82 2.31 -1.91 | -0.01 0.04 -0.04 | 0.11 0.15 | -1.62 -1.68", "N5 | 0.75 -2.34 0.62 | 0.01 -0.01 0.01 | -0.01 0.00 | -1.67 -1.68", "N6 | 2.40 0.52 0.62 | 0.01 0.00 0.01 | -0.01 0.00 | -1.67 -1.68", "N7 | 0.74 -0.42 3.29 | 0.02 -0.01 0.03 | -0.04 0.01 | -1.65 -1.67"]}, "curves_in_HSE06": {"columns": "x | Q in u½Å | the cell's energy in eV above its own minimum, of Fe_Ga–Zn_Ga(0) | of Fe_Ga–Zn_Ga(-1). Brackets mark a point that the curve leaves out, as one charge's electrons are changing their state there or before it, and a dash one that wasn't obtained.", "points": ["-3.27 | -3.70 | 2.601 | 5.266", "-2.41 | -2.73 | 1.402 | 3.427", "-1.59 | -1.80 | 0.605 | 2.018", "-0.79 | -0.90 | 0.147 | 0.983", "0.00 | 0.00 | 0.000 | 0.313", "0.25 | 0.28 | 0.014 | 0.177", "0.50 | 0.57 | 0.055 | 0.079", "0.75 | 0.85 | 0.121 | 0.020", "1.00 | 1.13 | 0.209 | 0.000", "1.66 | 1.88 | (0.518) | 0.145", "2.34 | 2.65 | – | 0.612", "3.00 | 3.40 | – | 1.416", "3.67 | 4.16 | – | 2.623"]}, "host_crystal": {"primitive_cell_Å": ["3.1839 0.0000 0.0000", "-1.5920 2.7574 0.0000", "0.0000 0.0000 5.1846"], "supercell_matrix": [[3, -1, 1], [-2, -3, 2], [1, -2, -2]], "nearest_image_Å": 12.6, "means_over_directions_in_r²SCAN": {"optical_permittivity": 5.43, "static_permittivity": 9.95, "mean_longitudinal_optical_phonon_meV": 91}, "masses_of_one_band_and_valley_in_HSE06": {"electron": {"density_of_states": 0.2, "harmonic_mean": 0.2}, "hole": {"density_of_states": 1.4, "harmonic_mean": 0.51}}}, "notes_on_the_results": {"notes_with_values_in_HSE06_unless_they_name_another_method": ["This Fe_Ga–Zn_Ga(0) lies 0.02 eV above the lowest that was found at that charge. The level between the two charges' lowest states is at 0.66 eV from the valence band's edge."]}, "run_times": ["HSE06 relaxation and search for lower electronic states in our DFT code, 3 runs (156 atoms): 29 to 41 s each on one H100.", "HSE06 in our DFT code: both charges' relaxations, the points of both curves, and the searches for lower electronic states (156 atoms): 228 s on one H100.", "HSE06 relaxation of the perfect supercell, and band edges in the primitive cell, in our DFT code (156 atoms): 19 s on one H200.", "HSE06 electron–phonon couplings with the band edges in our DFT code (156 atoms): 162 s on one H100.", "DD-r²SCAN in our DFT code: both charges' relaxations, the points of both curves, and the searches for lower electronic states (156 atoms): 305 s on one H100.", "DD-r²SCAN relaxation of the perfect supercell, and band edges in the primitive cell, in our DFT code (156 atoms): 17 s on one H200.", "HISS in our DFT code: both charges' relaxations, the points of both curves, and the searches for lower electronic states (156 atoms): 303 s on one H100.", "HISS relaxation of the perfect supercell, and band edges in the primitive cell, in our DFT code (156 atoms): 28 s on one H200.", "r²SCAN in our DFT code: both charges' relaxations, the points of both curves, and the searches for lower electronic states (156 atoms): 1,191 s on 32 vCPUs (AMD EPYC 9755).", "r²SCAN relaxation of the perfect supercell, and band edges in the primitive cell, in our DFT code (156 atoms): 12 s on one H200."]}